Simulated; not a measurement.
{"formula": "Ag3Hg2Cl8", "space_group": "C2/m", "property": "magnetic ground state among collinear orders", "method": {"name": "r²SCAN+rVV10", "program": "dft", "known_error": "On oxides and halides that come out as metals without a U in our tests, it told rightly whether a magnet has a net moment or is an antiferromagnet in 25 of 44, and gave moments to 32 of 38 that have no magnetic order. Its competing phases and elements may have used any of our builds. Put on one zero, their energies agreed within 0.13 meV per atom in nine of ten, but about one magnetic run in fifty ended in another state."}, "notes": ["The moments are spins alone, and a site's is that within a sphere whose radius is about 0.4 of its atom's shortest bond.", "A label such as Ag1 counts that element's sites, in the structure's order.", "The values with spin–orbit coupling rest on a further run, with no atom moved and the spins started along c. All the others leave it out.", "Without a U, r²SCAN+rVV10 can turn an insulating oxide or halide with moments into a metal.", "r²SCAN+rVV10 can give a metal moments that are too large, or that the real one lacks, and can choose the wrong order."], "caution": "Some of these results are doubtful; see the notes after them.", "values": {"magnetic_order": "ferrimagnetic", "kind_of_order_is_decided_in_this_method": false, "net_moment_μB_per_formula_unit": 0.43, "magnetisation_T": 0.016, "site_moments_μB": {"Ag1": [0.22, -0.22], "Ag2": 0.1, "Cl1": 0.05, "Cl2": 0.05, "Cl3": [0.06, -0.06]}, "spin_polarisation_at_fermi_level_percent": -49, "with_spin_orbit": {"sizes_of_spin_moments_μB": {"Ag": {"from": 0.09, "to": 0.22}}, "net_spin_moment_μB_per_formula_unit": 0.4}, "without_it_on_the_same_k_points": {"sizes_of_spin_moments_μB": {"Ag": {"from": 0.09, "to": 0.23}}, "net_spin_moment_μB_per_formula_unit": 0.41}, "list_of_orders": [{"order": "the ground state's order (spins opposed in all of the Ag1–Ag1 pairs at 7.12 Å, none at 7.53 Å and none at 7.73 Å)", "energy_meV_per_magnetic_atom": -0.7}, {"order": "parallel spins", "energy_meV_per_magnetic_atom": 0}, {"order": "spins opposed in all of the Ag1–Ag1 pairs at 7.12 Å, none at 7.53 Å and all at 7.73 Å", "energy_meV_per_magnetic_atom": 1.2}, {"order": "spins opposed in none of the Ag1–Ag1 pairs at 7.12 Å, none at 7.53 Å and all at 7.73 Å", "energy_meV_per_magnetic_atom": 6.8}]}, "structure": {"cell": {"a": 13.506, "b": 7.532, "c": 7.118, "beta": 116.28}, "sites": [["Ag", "2a", 0, 0, 0], ["Ag", "4h", 0, 0.2498, 0.5], ["Hg", "4i", 0.3404, 0, 0.9055], ["Cl", "4i", 0.1233, 0, 0.7534], ["Cl", "4i", 0.3649, 0, 0.2699], ["Cl", "8j", 0.1175, 0.2369, 0.2597]], "relaxed_in": "r²SCAN+rVV10", "starting_structure": "a calculated one from the Alexandria database"}, "ground_state": {"method": "r²SCAN+rVV10", "program": "dft", "energy_above_hull_meV_per_atom": 56}, "notes_on_the_results": {"notes": ["By their coarse meshes of k-points, the list's energies can be several meV off.", "The polarisation is averaged over about 0.1 eV, and is negative since it favours the minority spin.", "The magnetic order is undecided, since the lowest states are too close to rank with confidence. One of them has a net moment of 1.0 μB per formula unit, and the values are for another. Spins are opposed in all of the Ag1–Ag1 pairs at 7.12 Å and in none at 7.53 Å.", "This is the lowest state found from ten collinear starts. The list's distances and energies, per magnetic atom, are from rougher runs with fewer k-points, on the structure relaxed from parallel spins. With the full k-points, and relaxed only where that promised a gain, this state lies 1.0 meV per magnetic atom below parallel spins. Relaxing this order promised next to no gain, so its structure is the one to which the parallel start relaxed. The list leaves out further states, from +9.7 up. The atoms that count as magnetic here are 1/3 of the Ag.", "It isn't a half-metal: the majority spin has a gap of 1.38 eV, but the Fermi level lies 0.17 eV below it."]}}